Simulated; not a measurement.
{"formula": "Ba3Mn2S7", "space_group": "I4/mmm", "property": "magnetic moments under pressure", "method": {"name": "r²SCAN, from cells of slightly less and more volume with the shape and atoms relaxed, at 0 K", "program": "dft", "known_error": "In our tests of r²SCAN on three strongly magnetic metals, the net moment's fall with pressure was within 12% of the measured one in two of them, but three times too small in YFe₂, and in 29 crystals whose d ln m/d ln V was 1 or more, another meta-GGA found no magnetic order in half, and typically differed by a factor of two in the rest."}, "notes": ["The remaining notes are on the crystal's structure and ground state.", "Without a U, r²SCAN can turn an insulating sulfide or selenide with moments into a metal, as r²SCAN did GaV₄S₈ in our tests, though most such metals had no gap in HSE06 either.", "r²SCAN can give a metal moments that are too large, or that the real one lacks, and can choose the wrong order."], "caution": "The crystal's structure or ground state is in some doubt; see the notes after the results.", "structure": {"cell": {"a": 4.768, "c": 24.994}, "sites": [["Ba", "2a", 0, 0, 0], ["Ba", "4e", 0, 0, 0.1793], ["Mn", "4e", 0, 0, 0.3991], ["S", "2b", 0, 0, 0.5], ["S", "4e", 0, 0, 0.3059], ["S", "8g", 0, 0.5, 0.0916]], "relaxed_in": "r²SCAN", "starting_structure": "a calculated one from the Alexandria database"}, "values": {"log_moment_slope_with_log_volume": 0.77, "hydrostatic_bulk_modulus_GPa": 55.4}, "ground_state": {"method": "r²SCAN", "program": "dft", "energy_above_hull_meV_per_atom": 80, "magnetic_order": "ferromagnetic", "kind_of_order_is_decided_in_this_method": false}, "notes_on_the_results": {"notes": ["With 2% less and more volume (steps of 0.02 in ln V), and the shape and atoms relaxed, in the same magnetic order, the pressure changes by +1.16 and −1.05 GPa, which is a bulk modulus of 55.4 GPa. Each 1% of volume changes a by 0.36% and c by 0.29%.", "The integral of the spin density's size, which is 0.75 μB per atom, changes by −1.53% when squeezed and by +1.56% when stretched, so d ln m/d ln V is 0.77. The net moment changes by +0.019 and −0.023 μB per formula unit.", "The remaining notes are on the crystal's structure and ground state.", "The magnetic order is undecided, since the lowest states are too close to rank with confidence."]}, "run_times": {"this_property": ["r²SCAN relaxation in a fixed cell, 5 runs (12 atoms, 324 k-points, spin-polarised): from 16 s (1 step) to 40 s (5 steps) on 16 vCPUs (AMD EPYC), summing to 2.2 min."]}}